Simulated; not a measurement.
{"formula": "La2Cu3Al", "space_group": "P6_3/mmc", "property": "Bader charges", "method": {"name": "r²SCAN, with Bader's analysis of the density", "program": "our DFT code", "known_error": "In our tests on over 100 crystals, our DFT code's and VASP's mean charges of an element differed by 0.01 e in the median, and by about 0.3 e at most, in perchlorates, where our DFT code's match a calculation with all the electrons."}, "notes": ["A Bader charge is not an oxidation state: in a salt it's usually smaller, and in an alloy it also counts how the atoms share the space.", "Our own script averages the atoms' charges, and gives any maximum of the density on a bond between two like atoms of a non-metal or metalloid to those atoms.", "Electrons between the atoms, as in an electride, count as an atom's unless the density has a maximum there."], "structure": {"cell": {"a": 5.641, "c": 8.446}, "sites": [["La", "4f", "1/3", "2/3", 0.0461], ["Cu", "6h", 0.8446, 0.6892, 0.25], ["Al", "2a", 0, 0, 0]], "relaxed_in": "r²SCAN", "starting_structure": "a calculated one from the Alexandria database"}, "values": {"mean_charges_e": {"La": 1.13, "Cu": -0.88, "Al": 0.39}, "mean_basin_volumes_Å3": {"La": 22.4, "Cu": 19.0, "Al": 14.6}}, "ground_state": {"method": "r²SCAN", "program": "our DFT code", "energy_above_hull_meV_per_atom": 16, "magnetic_order": "none"}, "run_times": {"this_property": ["Our DFT code, r²SCAN single point with Bader charges (12 atoms, 486 k-points): 35 s on 4 vCPUs (AMD EPYC)."]}}